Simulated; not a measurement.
{"formula": "RbSrVS4", "space_group": "P2_1/m", "property": "effective masses", "method": {"name": "r²SCAN+rVV10 without spin–orbit coupling or phonons, as the bare bands' conductivity masses, averaged over each edge's carriers at 300 K", "program": "The DFT code and BoltzTraP2 26.3.1", "known_error": "In our tests against HSE06 with spin–orbit coupling, r²SCAN's mean masses were 8% off for the electrons of 12 semiconductors and 13% off for the holes of nine, which were mostly too light."}, "notes": ["A carrier's mass is the harmonic mean over directions.", "The distance to the next band is the least at one k-point, among the states within 0.1 eV of the edge.", "Coordinates of k are in the reciprocal axes of the conventional cell.", "The remaining notes are on the crystal's structure and ground state.", "The gap in r²SCAN+rVV10 is typically 20 to 30% too narrow, by our tests."], "values": {"electron_mass_mₑ": 1.9, "electron_masses_by_direction_mₑ": {"along b": 1.0, "at 19° from a": 2.7, "at 19° from the normal to the ab plane": 4.2}, "electron_density_of_states_mass_mₑ": 2.1, "effective_density_of_conduction_states_at_300_K_per_cm3": 7.8e+19, "conduction_bottom_at": "Γ", "distance_to_the_next_conduction_band_eV": 0.17, "hole_mass_mₑ": 1.3, "hole_masses_by_direction_mₑ": {"along b": 0.54, "at 5° from a": 2.9, "at 5° from the normal to the ab plane": 30}, "hole_density_of_states_mass_mₑ": 4.0, "effective_density_of_valence_states_at_300_K_per_cm3": 2e+20, "valence_top_at": "near k = (0.37, 0, 0.2)", "distance_to_the_next_valence_band_eV": 0.05}, "structure": {"cell": {"a": 6.64, "b": 6.678, "c": 9.035, "beta": 108.5}, "sites": [["Rb", "2e", 0.2049, 0.25, 0.4258], ["Sr", "2e", 0.2699, 0.25, 0.9572], ["V", "2e", 0.6951, 0.25, 0.808], ["S", "2e", 0.8747, 0.25, 0.0518], ["S", "2e", 0.8971, 0.25, 0.6647], ["S", "4f", 0.5126, 0.0036, 0.2391]], "relaxed_in": "r²SCAN+rVV10", "starting_structure": "a calculated one from the Alexandria database"}, "ground_state": {"method": "r²SCAN+rVV10", "program": "dft", "energy_above_hull_meV_per_atom": 0, "magnetic_order": "none"}, "run_times": {"this_property": ["r²SCAN+rVV10 single point with band energies, 5 runs (14 atoms, 24 k-points): from 9 s (bands at 48 k-points) to 24 s (bands at 320 k-points) on 16 vCPUs (Intel Xeon), summing to 85 s.", "r²SCAN+rVV10 single point with band energies (14 atoms, 24 k-points, bands at 1 k-point): 7 s on 4 vCPUs (AMD EPYC).", "BoltzTraP2, band interpolation and Boltzmann transport (14 atoms, 8 bands, 522 irreducible k-points): 6 s on 4 vCPUs (AMD EPYC).", "Together these used 24 vCPU-minutes."]}}